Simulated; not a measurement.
{"formula": "FeSn2(CN)6", "space_group": "P-3", "property": "dielectric response", "method": {"name": "r²SCAN perturbation theory for the field, and r²SCAN+rVV10 finite displacements for the vibrations, at 0 K", "program": "dft", "known_error": "In our tests against measurements, in r²SCAN, electronic permittivities under 5, in transition metals' compounds, were typically 10% off (4 crystals), and static ones under 20 were 4% off (85, mostly measured at room temperature)."}, "notes": ["The indices and the reflectance, at normal incidence, hold well below the gap and above the vibrations, and the polarisability is by Clausius and Mossotti's relation. A single permittivity is a mean over directions, and the single index and the reflectance follow from the mean electronic permittivity. The principal indices are listed lowest first, and the birefringence is their spread.", "Tensors have x along a and y in the plane of a and b, and a Born tensor is that of the atom at its site's listed position, with a row for each direction of the field.", "The listed frequencies are harmonic, at Γ and transverse, with each degenerate set given once. Stability away from Γ wasn't calculated.", "The values leave out spin–orbit coupling.", "The remaining notes are on the crystal's structure and ground state.", "The gap in r²SCAN+rVV10 is typically 20 to 30% too narrow, by our tests."], "values": {"static_permittivity": 8.44, "electronic_permittivity": 3.97, "ionic_permittivity": 4.47, "refractive_index": 1.99, "principal_refractive_indices": [1.903, 2.034, 2.034], "birefringence": 0.131, "reflectance_below_the_gap": 0.11, "electronic_polarisability_Å3_per_formula_unit": 27.3, "static_permittivity_tensor": [[9.65, 0, 0], [0, 9.65, 0], [0, 0, 6.01]], "electronic_permittivity_tensor": [[4.14, 0, 0], [0, 4.14, 0], [0, 0, 3.62]], "born_charges_e": [{"site": "Fe", "mean": -3.13, "tensor": [[-3.18, -0.09, 0], [0.09, -3.18, 0], [0, 0, -3.03]]}, {"site": "Sn", "mean": 3.35, "tensor": [[3.5, -0.09, 0], [0.09, 3.5, 0], [0, 0, 3.04]]}, {"site": "C", "mean": 1.21, "tensor": [[0.46, -0.53, 0.32], [-0.46, 2.03, -0.92], [0.25, -1.09, 1.14]]}, {"site": "N", "mean": -1.8, "tensor": [[-1.08, 0.25, -0.01], [0.09, -2.68, 1.7], [-0.25, 1.3, -1.65]]}], "infrared_active_frequencies_cm-1": [111, 121, 184, 235, 242, 258, 493, 495, 498, 515, 624, 634, 2090, 2096], "permittivity_that_each_adds": [2.66, 0.42, 0.14, 0.22, 0.61, 0.02, 0.08, 0.03, 0.01, 0.03, 0.04, 0.06, 0.11, 0.05], "other_optical_frequencies_cm-1": [89, 94, 123, 145, 237, 257, 361, 367, 506, 507, 535, 539, 2104, 2187], "highest_polar_longitudinal_frequency_cm-1": 2136}, "structure": {"cell": {"a": 7.132, "c": 5.217}, "sites": [["Fe", "1a", 0, 0, 0], ["Sn", "2d", "1/3", "2/3", 0.4143], ["C", "6g", 0.0775, 0.2459, 0.8002], ["N", "6g", 0.1217, 0.4038, 0.6859]], "relaxed_in": "r²SCAN+rVV10", "starting_structure": "a calculated one from the Materials Project"}, "ground_state": {"method": "r²SCAN+rVV10", "program": "dft", "energy_above_hull_meV_per_atom": 249, "magnetic_order": "none"}, "notes_on_the_results": {"notes": ["Of the 4.47 that the ions add to the mean permittivity, 2.66 comes from the vibration at 111 cm⁻¹ (kinetic energy 43% N, 35% Sn, 12% C and 10% Fe), 0.61 from that at 242 cm⁻¹ (70% N, 13% Fe and 12% C) and 0.42 from that at 121 cm⁻¹ (40% N, 25% Fe, 19% Sn and 16% C). The polar vibrations' mean frequency, weighted by what each adds and taken over inverse squares, is 130 cm⁻¹.", "The lowest optical vibration's kinetic energy is 59% Sn and 33% N, and the highest one's 56% C and 44% N.", "The structure's symmetry forbids piezoelectricity."]}, "run_times": {"this_property": ["r²SCAN+rVV10 finite-difference Γ-point phonons with their ground state (15 atoms, 48 k-points): 46 s on 16 vCPUs (AMD EPYC).", "r²SCAN DFPT permittivity and Born charges with their ground state (15 atoms, 48 k-points, further k-points of its own for the field's response): 25 s on 4 vCPUs (Intel Xeon 6975P-C).", "Together these used 14 vCPU-minutes."]}}